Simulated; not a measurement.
{"material": "amorphous Ta₀.₈Si₀.₂O₂.₀₆N₀.₂₃ on Si₃Ge", "family": "amorphous insulators on silicon, germanium and other cubic channels", "design": {"channel": "Si3Ge", "host": "Ta", "guest": "Si", "share": 0.2, "nitrogen": 0.1}, "what": "one periodic stack of amorphous Ta₀.₈Si₀.₂O₂.₀₆N₀.₂₃ and Si₃Ge(001), with two interfaces", "formula": "Ta28Ge24N10O85Si71", "method": "A stack is periodic, with two abrupt interfaces on Si₃Ge(001), and has no native oxide, interlayer, hydrogen or fixed charge. The insulator has just enough extra anions to take the electrons of the faces' cut bonds. The channel is an unstrained, ordered cell of eight atoms, and not a random alloy. The insulator was melted and quenched between the faces by the learned potential PET-MAD, with every mass set to 25 u, under restraints that keep the channel whole, its back bonds free of anions, the anions apart and the film unpolarised. Then r²SCAN relaxed it for up to about eight steps at one k-point, with the channel's inner planes held, and lined up the two sides by the potentials at their atoms. The insulator's edges are medians over 6 cells of the glass alone, which PET-MAD quenched and r²SCAN relaxed. They are from PBE0 with 1/ε∞ of exact exchange, in one snapshot of PET-MAD's zero-point and 300 K vibrations. The channel's edges are HSE06's at r²SCAN's lattice, with the valence edge raised as spin–orbit coupling raises r²SCAN's. The code is our DFT code, but for the channel's lattice and spin–orbit shift and the glass's ε∞, which are VASP's.", "check_against_measurements": {"summary": "This method failed its check, against internal photoemission from one group on 12 channels and photoemission from seven groups on silicon. Between channels, a change in the insulator's conduction edge over the channel's valence edge was 0.68 eV off (root mean square), where 0.5 was allowed and predicting no change gives 0.70. A change of insulator was 0.69 eV off for electrons, against 0.64, and 0.87 for holes, against 0.92. Without silica, both were about twice as far off as predicting no change. Against internal photoemission, the conduction edges of insulators other than silica lay 0.5 eV too low on silicon, on average, and 0.5 eV too high on germanium. Barriers for holes were 0.7 eV too high on average, and Al₂O₃'s and HfO₂'s on silicon 0.9 to 2.3 eV too high. Nine of the alloy channels weren't compared, SiGe among them. The channel's gap, which the barrier for electrons subtracts, is unchecked, as are the density, the permittivity and the bonds.", "properties": {}}, "caveats": ["The potential feels no long-range field, and it sets where the ions near the interface end up, and so the interface's dipole. Melting eight pairs again in r²SCAN moved their mean barriers by up to 0.7 eV, and the standard errors leave that out.", "A stack has a gap if r²SCAN gives it over 0.3 eV at its one k-point. The others are averaged in, and the mean is unsound if they are the majority.", "By our own rule, a cell is partly crystallised if its cations' strongest Bragg peak is over half a perfect crystal's. Glassy ones have 0.15 to 0.4 of it, and some lie between.", "The hybrid's gaps of these glasses can miss those of real films by about 2 eV either way. Silica's is 9.9 eV against a measured 8.9 (Afanas'ev and Stesmans, 2000)."], "against_photoemission": "This very pair wasn't compared. In the check's Ta₂O₅ on Si, the barrier for holes is 0.53 eV above one group's measured value. Nitrogen moves the valence edge, and this design may miss by another amount.", "this_stack": {"electron_barrier_ev": 0.155, "hole_barrier_ev": 4.123, "r2scan_gap_at_one_k_point_ev": 0.15}, "mean_of_all_stacks": {"electron_barrier_ev": 0.597, "hole_barrier_ev": 3.68, "percent_with_a_gap": 70.0}, "partly_crystallised": false, "strongest_bragg_peak_of_the_cations": 0.238, "mean_atom_of_the_channel_faces": {"bonds_to_insulator_anions": 2.062, "bonds_to_insulator_cations": 0.0, "bonds_along_the_face": 0.0, "share_with_under_four_bonds": 0.0}, "largest_force_left_ev_angstrom": 0.296, "quench_ps": 14.1, "structure_from_learned_potential": {"lattice_angstrom": [[10.99, 0.0, 0.0], [0.0, 10.99, 0.0], [0.0, 0.0, 30.89]], "sites_fractional": [["Si", 0.0212, 0.023, 0.4416], ["Si", 0.2274, 0.2319, 0.4441], ["Si", 0.0157, 0.5388, 0.4508], ["Si", 0.2259, 0.7216, 0.4468], ["Si", 0.5407, 0.0196, 0.4514], ["Si", 0.7507, 0.2245, 0.4498], ["Si", 0.5159, 0.5352, 0.4459], ["Si", 0.7296, 0.7352, 0.4362], ["Ge", 0.1147, 0.3817, 0.405], ["Si", 0.3846, 0.1252, 0.407], ["Ge", 0.1248, 0.8674, 0.4022], ["Si", 0.3694, 0.6267, 0.4002], ["Ge", 0.6264, 0.3725, 0.4084], ["Si", 0.8787, 0.1284, 0.3986], ["Ge", 0.6188, 0.881, 0.398], ["Si", 0.882, 0.6285, 0.3997], ["Si", 0.001, 0.2547, 0.3559], ["Ge", 0.2561, 0.0002, 0.3588], ["Si", 0.0002, 0.752, 0.355], ["Ge", 0.2479, 0.4968, 0.3567], ["Si", 0.5026, 0.2502, 0.3594], ["Ge", 0.7527, 0.0029, 0.3546], ["Si", 0.4942, 0.7496, 0.3555], ["Ge", 0.7508, 0.4972, 0.358], ["Si", 0.1236, 0.1264, 0.3113], ["Si", 0.3764, 0.3736, 0.3113], ["Si", 0.1236, 0.6264, 0.3113], ["Si", 0.3764, 0.8736, 0.3113], ["Si", 0.6236, 0.1264, 0.3113], ["Si", 0.8764, 0.3736, 0.3113], ["Si", 0.6236, 0.6264, 0.3113], ["Si", 0.8764, 0.8736, 0.3113], ["Si", 0.9986, 0.0014, 0.2678], ["Si", 0.2514, 0.2486, 0.2678], ["Si", 0.9986, 0.5014, 0.2678], ["Si", 0.2514, 0.7486, 0.2678], ["Si", 0.4986, 0.0014, 0.2678], ["Si", 0.7514, 0.2486, 0.2678], ["Si", 0.4986, 0.5014, 0.2678], ["Si", 0.7514, 0.7486, 0.2678], ["Ge", 0.1236, 0.3736, 0.2233], ["Si", 0.3764, 0.1264, 0.2233], ["Ge", 0.1236, 0.8736, 0.2233], ["Si", 0.3764, 0.6264, 0.2233], ["Ge", 0.6236, 0.3736, 0.2233], ["Si", 0.8764, 0.1264, 0.2233], ["Ge", 0.6236, 0.8736, 0.2233], ["Si", 0.8764, 0.6264, 0.2233], ["Si", 0.9986, 0.2486, 0.1779], ["Ge", 0.2514, 0.0014, 0.1779], ["Si", 0.9986, 0.7486, 0.1779], ["Ge", 0.2514, 0.5014, 0.1779], ["Si", 0.4986, 0.2486, 0.1779], ["Ge", 0.7514, 0.0014, 0.1779], ["Si", 0.4986, 0.7486, 0.1779], ["Ge", 0.7514, 0.5014, 0.1779], ["Si", 0.1236, 0.1264, 0.1334], ["Si", 0.3764, 0.3736, 0.1334], ["Si", 0.1236, 0.6264, 0.1334], ["Si", 0.3764, 0.8736, 0.1334], ["Si", 0.6236, 0.1264, 0.1334], ["Si", 0.8764, 0.3736, 0.1334], ["Si", 0.6236, 0.6264, 0.1334], ["Si", 0.8764, 0.8736, 0.1334], ["Si", 0.995, 0.0071, 0.0912], ["Si", 0.2489, 0.2455, 0.0872], ["Si", 0.9926, 0.5017, 0.085], ["Si", 0.2458, 0.7537, 0.0924], ["Si", 0.4971, 0.0046, 0.0889], ["Si", 0.7553, 0.2468, 0.089], ["Si", 0.5133, 0.4873, 0.0943], ["Si", 0.7527, 0.7493, 0.0892], ["Ge", 0.1037, 0.3542, 0.0404], ["Si", 0.3831, 0.1304, 0.0409], ["Ge", 0.1157, 0.8775, 0.0476], ["Si", 0.3851, 0.6207, 0.0617], ["Ge", 0.6315, 0.3726, 0.043], ["Si", 0.8993, 0.1479, 0.046], ["Ge", 0.6277, 0.8811, 0.0469], ["Si", 0.8703, 0.633, 0.0388], ["Si", 0.0869, 0.2628, 0.9676], ["Ge", 0.2299, 0.0179, 0.9997], ["Si", 0.9752, 0.7862, 0.998], ["Ge", 0.2774, 0.4815, 0.0174], ["Si", 0.4864, 0.2791, 0.9968], ["Ge", 0.7788, 0.0032, 0.0059], ["Si", 0.4999, 0.7338, 0.0148], ["Ge", 0.7098, 0.5348, 0.9928], ["O", 0.6453, 0.122, 0.4618], ["Ta", 0.7011, 0.3476, 0.6963], ["O", 0.4703, 0.9276, 0.6889], ["N", 0.7321, 0.6604, 0.7487], ["Ta", 0.3936, 0.6016, 0.8656], ["O", 0.1908, 0.1508, 0.7952], ["O", 0.1903, 0.4476, 0.7686], ["O", 0.8333, 0.2657, 0.673], ["O", 0.1289, 0.1219, 0.45], ["O", 0.6344, 0.8901, 0.6], ["O", 0.2414, 0.5799, 0.9728], ["Ta", 0.3677, 0.9278, 0.8972], ["O", 0.0658, 0.7555, 0.9576], ["O", 0.4071, 0.954, 0.5956], ["Ta", 0.2323, 0.7154, 0.6223], ["O", 0.3901, 0.513, 0.8117], ["O", 0.3023, 0.7184, 0.8252], ["Ta", 0.2476, 0.1756, 0.5466], ["O", 0.2422, 0.0456, 0.7041], ["O", 0.9999, 0.027, 0.7825], ["O", 0.3865, 0.2987, 0.78], ["Si", 0.6426, 0.8658, 0.8676], ["Ta", 0.3799, 0.8657, 0.5296], ["Ta", 0.9068, 0.1277, 0.5313], ["O", 0.6956, 0.5602, 0.5318], ["O", 0.7831, 0.5384, 0.8273], ["O", 0.0477, 0.6456, 0.8064], ["N", 0.125, 0.6275, 0.4681], ["O", 0.4606, 0.7987, 0.7556], ["O", 0.4783, 0.5238, 0.4976], ["O", 0.2325, 0.7215, 0.7379], ["O", 0.2362, 0.8363, 0.6649], ["O", 0.2119, 0.9251, 0.7687], ["N", 0.8338, 0.2563, 0.4985], ["O", 0.9618, 0.265, 0.9395], ["Ta", 0.0538, 0.3956, 0.7359], ["O", 0.4954, 0.8633, 0.8615], ["O", 0.2634, 0.2675, 0.4941], ["O", 0.5313, 0.7345, 0.5411], ["O", 0.7011, 0.4275, 0.7516], ["O", 0.1235, 0.1242, 0.9778], ["Ta", 0.4429, 0.488, 0.6675], ["O", 0.7917, 0.5217, 0.6758], ["N", 0.4526, 0.1429, 0.6737], ["O", 0.6843, 0.8128, 0.8199], ["O", 0.9183, 0.6228, 0.8898], ["Ta", 0.101, 0.1084, 0.7387], ["O", 0.7992, 0.7729, 0.5679], ["O", 0.6274, 0.6331, 0.4476], ["O", 0.386, 0.3849, 0.9916], ["Ta", 0.6305, 0.1345, 0.9116], ["O", 0.176, 0.2617, 0.7103], ["O", 0.7537, 0.805, 0.4828], ["Ta", 0.1696, 0.7609, 0.7963], ["Ta", 0.3132, 0.8703, 0.7206], ["O", 0.3801, 0.7935, 0.9917], ["Ta", 0.8125, 0.4314, 0.5321], ["N", 0.5778, 0.3687, 0.653], ["O", 0.3302, 0.363, 0.6503], ["O", 0.5056, 0.1748, 0.8588], ["O", 0.926, 0.4892, 0.7615], ["O", 0.507, 0.5039, 0.5824], ["O", 0.5592, 0.611, 0.867], ["Ta", 0.9466, 0.5378, 0.6337], ["O", 0.685, 0.0021, 0.8742], ["N", 0.1622, 0.5106, 0.8751], ["O", 0.3905, 0.2712, 0.5652], ["Ta", 0.6285, 0.8031, 0.7639], ["O", 0.9962, 0.1278, 0.8701], ["O", 0.7114, 0.0681, 0.959], ["O", 0.9227, 0.4911, 0.4899], ["Ta", 0.0083, 0.5282, 0.8524], ["O", 0.5841, 0.6425, 0.9871], ["Si", 0.3397, 0.4357, 0.7721], ["Ta", 0.5261, 0.0085, 0.6295], ["O", 0.0302, 0.4461, 0.6784], ["O", 0.2806, 0.0336, 0.857], ["O", 0.7224, 0.0199, 0.6589], ["O", 0.074, 0.175, 0.5426], ["O", 0.0991, 0.8715, 0.8415], ["O", 0.1893, 0.3287, 0.9377], ["O", 0.2947, 0.0261, 0.5272], ["Ta", 0.6873, 0.8647, 0.5339], ["O", 0.8783, 0.1672, 0.593], ["O", 0.2783, 0.288, 0.8614], ["O", 0.4797, 0.0163, 0.9264], ["O", 0.6668, 0.3345, 0.5519], ["O", 0.9525, 0.3617, 0.8593], ["O", 0.5329, 0.9479, 0.5012], ["Ta", 0.7359, 0.6072, 0.8876], ["O", 0.9254, 0.947, 0.6236], ["O", 0.7028, 0.7744, 0.9027], ["O", 0.2484, 0.9366, 0.9469], ["O", 0.712, 0.7748, 0.6762], ["Si", 0.2463, 0.3968, 0.8961], ["N", 0.7297, 0.5125, 0.9353], ["Ta", 0.3684, 0.1821, 0.8255], ["O", 0.8766, 0.8873, 0.9834], ["Si", 0.9159, 0.2465, 0.8896], ["O", 0.5701, 0.5965, 0.6858], ["O", 0.6646, 0.9572, 0.7437], ["O", 0.3595, 0.6222, 0.6405], ["Si", 0.5489, 0.5824, 0.5394], ["O", 0.9004, 0.7018, 0.6381], ["O", 0.5797, 0.149, 0.6], ["Ta", 0.796, 0.8381, 0.6252], ["Ta", 0.8681, 0.1035, 0.6487], ["O", 0.7676, 0.0111, 0.5391], ["O", 0.5414, 0.2438, 0.9498], ["O", 0.6408, 0.2098, 0.727], ["Ta", 0.0964, 0.0395, 0.8324], ["O", 0.1052, 0.605, 0.617], ["N", 0.3283, 0.7425, 0.9047], ["O", 0.3932, 0.4759, 0.7251], ["O", 0.9902, 0.2501, 0.754], ["Si", 0.7084, 0.6368, 0.6941], ["Ta", 0.5373, 0.0739, 0.7264], ["Ta", 0.2902, 0.1966, 0.6654], ["O", 0.7701, 0.225, 0.8913], ["N", 0.3144, 0.8006, 0.4825], ["Si", 0.785, 0.5306, 0.7753], ["O", 0.9589, 0.0085, 0.4898], ["Ta", 0.5403, 0.3179, 0.5893], ["Ta", 0.2421, 0.742, 0.9569], ["N", 0.8954, 0.4535, 0.5849], ["O", 0.2275, 0.153, 0.612], ["O", 0.9928, 0.08, 0.6912], ["O", 0.3772, 0.4671, 0.9035], ["O", 0.2687, 0.772, 0.5688], ["O", 0.4377, 0.0709, 0.7735]]}, "structure_after_r2scan": {"lattice_angstrom": [[10.99, 0.0, 0.0], [0.0, 10.99, 0.0], [0.0, 0.0, 30.89]], "sites_fractional": [["Si", 0.0184, 0.023, 0.4404], ["Si", 0.2277, 0.2264, 0.4413], ["Si", 0.017, 0.535, 0.449], ["Si", 0.2244, 0.7178, 0.4452], ["Si", 0.539, 0.018, 0.4492], ["Si", 0.7481, 0.2218, 0.4491], ["Si", 0.5186, 0.5356, 0.4425], ["Si", 0.7296, 0.7359, 0.4332], ["Ge", 0.1148, 0.3786, 0.4045], ["Si", 0.3845, 0.1226, 0.4053], ["Ge", 0.1222, 0.8662, 0.4027], ["Si", 0.3695, 0.6261, 0.3993], ["Ge", 0.6283, 0.3722, 0.4079], ["Si", 0.8772, 0.1285, 0.3983], ["Ge", 0.6166, 0.8806, 0.3961], ["Si", 0.8837, 0.6283, 0.3994], ["Si", 0.0003, 0.2535, 0.3552], ["Ge", 0.2536, 0.9986, 0.358], ["Si", 0.0, 0.7519, 0.3543], ["Ge", 0.2476, 0.4962, 0.3559], ["Si", 0.5031, 0.2492, 0.3586], ["Ge", 0.7529, 0.0034, 0.3538], ["Si", 0.4927, 0.7477, 0.3543], ["Ge", 0.752, 0.4986, 0.3574], ["Si", 0.1236, 0.1264, 0.3113], ["Si", 0.3764, 0.3736, 0.3113], ["Si", 0.1236, 0.6264, 0.3113], ["Si", 0.3764, 0.8736, 0.3113], ["Si", 0.6236, 0.1264, 0.3113], ["Si", 0.8764, 0.3736, 0.3113], ["Si", 0.6236, 0.6264, 0.3113], ["Si", 0.8764, 0.8736, 0.3113], ["Si", 0.9986, 0.0014, 0.2678], ["Si", 0.2514, 0.2486, 0.2678], ["Si", 0.9986, 0.5014, 0.2678], ["Si", 0.2514, 0.7486, 0.2678], ["Si", 0.4986, 0.0014, 0.2678], ["Si", 0.7514, 0.2486, 0.2678], ["Si", 0.4986, 0.5014, 0.2678], ["Si", 0.7514, 0.7486, 0.2678], ["Ge", 0.1236, 0.3736, 0.2233], ["Si", 0.3764, 0.1264, 0.2233], ["Ge", 0.1236, 0.8736, 0.2233], ["Si", 0.3764, 0.6264, 0.2233], ["Ge", 0.6236, 0.3736, 0.2233], ["Si", 0.8764, 0.1264, 0.2233], ["Ge", 0.6236, 0.8736, 0.2233], ["Si", 0.8764, 0.6264, 0.2233], ["Si", 0.9986, 0.2486, 0.1779], ["Ge", 0.2514, 0.0014, 0.1779], ["Si", 0.9986, 0.7486, 0.1779], ["Ge", 0.2514, 0.5014, 0.1779], ["Si", 0.4986, 0.2486, 0.1779], ["Ge", 0.7514, 0.0014, 0.1779], ["Si", 0.4986, 0.7486, 0.1779], ["Ge", 0.7514, 0.5014, 0.1779], ["Si", 0.1236, 0.1264, 0.1334], ["Si", 0.3764, 0.3736, 0.1334], ["Si", 0.1236, 0.6264, 0.1334], ["Si", 0.3764, 0.8736, 0.1334], ["Si", 0.6236, 0.1264, 0.1334], ["Si", 0.8764, 0.3736, 0.1334], ["Si", 0.6236, 0.6264, 0.1334], ["Si", 0.8764, 0.8736, 0.1334], ["Si", 0.9945, 0.0074, 0.0908], ["Si", 0.2482, 0.2462, 0.0869], ["Si", 0.994, 0.5005, 0.085], ["Si", 0.2477, 0.7524, 0.0926], ["Si", 0.4985, 0.0035, 0.0891], ["Si", 0.7574, 0.2446, 0.0888], ["Si", 0.5141, 0.4864, 0.0942], ["Si", 0.7518, 0.75, 0.0891], ["Ge", 0.1118, 0.3613, 0.0393], ["Si", 0.3847, 0.1312, 0.041], ["Ge", 0.121, 0.8781, 0.0471], ["Si", 0.388, 0.6217, 0.0617], ["Ge", 0.6346, 0.3728, 0.0425], ["Si", 0.9025, 0.1502, 0.0442], ["Ge", 0.6274, 0.8815, 0.0458], ["Si", 0.8729, 0.6343, 0.0391], ["Si", 0.0917, 0.2677, 0.9685], ["Ge", 0.2311, 0.0218, 0.9996], ["Si", 0.9787, 0.7868, 0.9989], ["Ge", 0.2849, 0.4846, 0.0168], ["Si", 0.4871, 0.2803, 0.9975], ["Ge", 0.7832, 0.0004, 0.0079], ["Si", 0.5024, 0.7324, 0.015], ["Ge", 0.7127, 0.538, 0.9936], ["O", 0.643, 0.1196, 0.4613], ["Ta", 0.6869, 0.3543, 0.6953], ["O", 0.4645, 0.9234, 0.6859], ["N", 0.7404, 0.6591, 0.746], ["Ta", 0.3957, 0.6073, 0.8653], ["O", 0.1897, 0.1445, 0.7946], ["O", 0.1854, 0.4345, 0.7717], ["O", 0.8165, 0.2656, 0.6741], ["O", 0.1296, 0.1174, 0.4494], ["O", 0.6441, 0.8923, 0.5994], ["O", 0.2439, 0.5815, 0.9716], ["Ta", 0.37, 0.9276, 0.8975], ["O", 0.066, 0.7534, 0.9575], ["O", 0.4083, 0.9275, 0.5949], ["Ta", 0.2437, 0.7, 0.6197], ["O", 0.3857, 0.521, 0.8101], ["O", 0.3032, 0.7268, 0.8246], ["Ta", 0.2455, 0.1753, 0.5439], ["O", 0.2309, 0.0337, 0.6991], ["O", 0.9968, 0.0247, 0.786], ["O", 0.3907, 0.3002, 0.7805], ["Si", 0.6433, 0.8677, 0.8665], ["Ta", 0.3794, 0.8605, 0.528], ["Ta", 0.9063, 0.1243, 0.5316], ["O", 0.6973, 0.5527, 0.5289], ["O", 0.7888, 0.5421, 0.8261], ["O", 0.0462, 0.6499, 0.8052], ["N", 0.1271, 0.6215, 0.4673], ["O", 0.4616, 0.7944, 0.7523], ["O", 0.478, 0.5218, 0.4939], ["O", 0.2346, 0.7204, 0.7384], ["O", 0.2353, 0.821, 0.6621], ["O", 0.1955, 0.9246, 0.7628], ["N", 0.8329, 0.2505, 0.498], ["O", 0.9641, 0.2749, 0.9412], ["Ta", 0.0538, 0.3823, 0.7368], ["O", 0.4963, 0.8614, 0.8605], ["O", 0.2662, 0.2623, 0.4911], ["O", 0.5343, 0.7303, 0.5383], ["O", 0.7121, 0.4211, 0.7528], ["O", 0.1296, 0.1267, 0.9743], ["Ta", 0.4312, 0.4732, 0.6679], ["O", 0.798, 0.511, 0.6733], ["N", 0.4436, 0.1366, 0.6709], ["O", 0.685, 0.8139, 0.8184], ["O", 0.9213, 0.6252, 0.8886], ["Ta", 0.0961, 0.0949, 0.7394], ["O", 0.7978, 0.7611, 0.5622], ["O", 0.628, 0.6358, 0.4472], ["O", 0.3898, 0.3873, 0.9891], ["Ta", 0.6345, 0.1314, 0.9136], ["O", 0.1736, 0.2473, 0.7115], ["O", 0.7545, 0.812, 0.4792], ["Ta", 0.1676, 0.7646, 0.7965], ["Ta", 0.3087, 0.8654, 0.717], ["O", 0.3831, 0.7928, 0.9908], ["Ta", 0.8145, 0.4247, 0.5299], ["N", 0.5645, 0.3562, 0.6483], ["O", 0.3161, 0.3585, 0.65], ["O", 0.5067, 0.1728, 0.8575], ["O", 0.9326, 0.488, 0.7609], ["O", 0.5067, 0.4992, 0.5773], ["O", 0.5623, 0.6105, 0.8654], ["Ta", 0.9564, 0.5186, 0.6329], ["O", 0.6858, 0.004, 0.8726], ["N", 0.162, 0.5107, 0.8729], ["O", 0.3778, 0.2804, 0.5633], ["Ta", 0.6278, 0.7977, 0.763], ["O", 0.9964, 0.1334, 0.8728], ["O", 0.7166, 0.0627, 0.9587], ["O", 0.9242, 0.4846, 0.4884], ["Ta", 0.0073, 0.529, 0.851], ["O", 0.586, 0.643, 0.986], ["Si", 0.335, 0.4341, 0.7735], ["Ta", 0.5222, 0.0035, 0.6266], ["O", 0.0305, 0.4227, 0.6777], ["O", 0.2837, 0.0341, 0.8567], ["O", 0.6866, 0.0501, 0.6645], ["O", 0.0715, 0.1788, 0.5421], ["O", 0.1042, 0.8755, 0.8423], ["O", 0.1918, 0.3325, 0.9365], ["O", 0.2965, 0.0228, 0.5278], ["Ta", 0.6856, 0.8643, 0.5303], ["O", 0.8772, 0.1484, 0.596], ["O", 0.2791, 0.2881, 0.8597], ["O", 0.486, 0.0125, 0.926], ["O", 0.6687, 0.3278, 0.5515], ["O", 0.9494, 0.3648, 0.8601], ["O", 0.5318, 0.9437, 0.4994], ["Ta", 0.7384, 0.6096, 0.8876], ["O", 0.891, 0.9324, 0.6333], ["O", 0.705, 0.7763, 0.9013], ["O", 0.2527, 0.9391, 0.9461], ["O", 0.689, 0.74, 0.6664], ["Si", 0.2477, 0.3981, 0.8945], ["N", 0.7344, 0.516, 0.9353], ["Ta", 0.371, 0.1801, 0.8249], ["O", 0.8799, 0.8866, 0.9833], ["Si", 0.9159, 0.2516, 0.8921], ["O", 0.5812, 0.5438, 0.6941], ["O", 0.6638, 0.9483, 0.7409], ["O", 0.3796, 0.6192, 0.6405], ["Si", 0.5507, 0.5784, 0.5352], ["O", 0.9092, 0.6834, 0.635], ["O", 0.556, 0.1397, 0.5925], ["Ta", 0.7921, 0.8041, 0.6206], ["Ta", 0.8479, 0.0989, 0.6523], ["O", 0.7664, 0.0089, 0.5368], ["O", 0.5432, 0.2405, 0.9505], ["O", 0.6182, 0.2212, 0.7268], ["Ta", 0.0958, 0.0441, 0.8351], ["O", 0.1184, 0.5873, 0.6189], ["N", 0.3302, 0.7431, 0.9046], ["O", 0.3742, 0.4733, 0.7244], ["O", 0.9877, 0.2406, 0.7558], ["Si", 0.7086, 0.6172, 0.6938], ["Ta", 0.5394, 0.0712, 0.7227], ["Ta", 0.2814, 0.1854, 0.6637], ["O", 0.771, 0.2275, 0.8929], ["N", 0.3136, 0.7997, 0.4804], ["Si", 0.7917, 0.5292, 0.7745], ["O", 0.959, 0.0092, 0.4897], ["Ta", 0.5336, 0.3164, 0.5855], ["Ta", 0.2424, 0.7438, 0.9577], ["N", 0.9015, 0.4413, 0.583], ["O", 0.2265, 0.1454, 0.6095], ["O", 0.9774, 0.075, 0.6939], ["O", 0.3786, 0.4692, 0.9008], ["O", 0.2723, 0.7532, 0.5653], ["O", 0.4374, 0.0682, 0.7697]]}, "definitions": "The barrier for holes is the channel's valence edge less the insulator's, and that for electrons is the insulator's conduction edge less the channel's. By our own rule, the glass's valence edge passes over one filled level for every 20 anions, which in oxides usually puts it 0.2 to 0.7 eV under the highest, and with nitrogen can put it further. Its conduction edge passes over up to as many empty levels that are spread over fewer than ten atoms.", "run_times": ["r²SCAN and HSE06 on the channel's crystal in our DFT code (8 atoms): 120 s on 16 vCPUs (Intel Xeon).", "melt, quench and vibrations of the glass with PET-MAD, 6 runs (102 atoms): 837 to 2,651 s each on 4 vCPUs (AMD EPYC, Intel Xeon).", "r²SCAN relaxation of the glass in our DFT code, 6 runs (102 atoms): 192 to 663 s each on 16 vCPUs (AMD EPYC, Intel Xeon).", "levels of the glass in our DFT code, once with HSE06 and twice with dielectric-dependent PBE0, 6 runs (102 atoms): 224 to 734 s each on 16 vCPUs (AMD EPYC, Intel Xeon).", "melt and quench of the insulator on the channel with PET-MAD, 10 runs (218 atoms): 1,091 to 1,811 s each on 16 vCPUs (AMD EPYC).", "r²SCAN relaxation of the stack in our DFT code, 10 runs (218 atoms): 218 to 512 s each on 16 vCPUs (AMD EPYC, Intel Xeon)."]}